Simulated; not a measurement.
{"formula": "MoSe2", "space_group": "P6_3/mmc", "property": "relaxed structure and ground state", "method": {"name": "r²SCAN+rVV10", "program": "dft", "in_general": "The crystal is relaxed with density functional theory in a plane-wave PAW code, using r²SCAN+rVV10, with spin. That is r²SCAN, a meta-GGA functional, with the nonlocal rVV10 term for dispersion forces. DFT starts from a learned potential's guess (PET-MAD or PET-OMat) where that lies near the starting structure, and from the starting structure too where the guess goes far. A few collinear magnetic orders are tried wherever a moment survives, and the relaxation keeps the starting symmetry unless such an order lowers it. All this is at 0 K, for perfectly ordered crystals, without zero-point energy, spin–orbit coupling or a Hubbard U."}, "structure": {"cell": {"a": 3.305, "c": 13.092}, "sites": [["Mo", "2c", "1/3", "2/3", 0.25], ["Se", "4f", "1/3", "2/3", 0.6234]], "relaxed_in": "r²SCAN+rVV10", "starting_structure": "a calculated one from the Materials Project", "before_relaxation": {"space_group": "P6_3/mmc", "cell": {"a": 3.322, "c": 13.543}, "sites": [["Mo", "2c", "1/3", "2/3", 0.25], ["Se", "4f", "1/3", "2/3", 0.6278]]}}, "values": {"volume_Å3_per_atom": 20.65, "density_g_per_cm3": 6.81, "formation_energy_eV_per_atom": -0.755, "cohesive_energy_eV_per_atom": 4.56, "band_gap_eV": 0.98, "least_direct_gap_eV": 1.49, "magnetic_order": "none"}, "measured": ["Measured at an unlisted temperature: a = 3.288 Å and c = 12.900 Å (James and Lavik, Acta Crystallographica 16, 1183, 1963; COD 2310945). The relaxed volume is 2.5% larger. Only the cell is compared, since that entry's coordinates are uncertain."], "notes_on_the_results": {"notes": ["Relaxed MoSe₂: space group P6_3/mmc, 6 atoms in the primitive cell, 20.65 Å³ per atom, 6.81 g/cm³", "Neighbours: Mo has 6 Se at 2.53 Å and 6 Mo at 3.31 Å [MoSe₆ trigonal prism]. Se has 3 Mo at 2.53 Å.", "The strongest bonds, judged by their lengths, form layers, and the shortest contact between those is Se–Se at 3.75 Å.", "Formation energy: −0.755 eV per atom, from bcc Mo (space group Im-3m) and trigonal Se (space group P3_121).", "Magnetism: no moments survive from a start with parallel spins.", "Band gap (r²SCAN+rVV10): 0.98 eV, indirect, from Γ to a point near k = (0.18, 0.18, 0). The least direct gap is 1.49 eV, at K. Here k is in the reciprocal axes of the conventional cell."]}, "run_times": {"this_calculation": ["r²SCAN+rVV10 single point (6 atoms, 98 k-points, spin-polarised): 20 s on 4 vCPUs (Intel Xeon).", "r²SCAN+rVV10 relaxation, 3 runs (6 atoms): from 26 s (98 k-points, 2 steps) to 54 s (98 k-points, 10 steps) on 4 vCPUs, summing to 2.0 min.", "r²SCAN+rVV10 single point with band energies, 3 runs (6 atoms, 300 k-points): from 7 s (bands at 8 k-points) to 14 s (bands at 97 k-points) on 4 vCPUs (Intel Xeon), summing to 29 s.", "Together these used 11 vCPU-minutes."]}}